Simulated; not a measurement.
{"material": "amorphous SiO₂/largely crystalline HfO₂ with an oxide layer of 75% Lu and 25% Pm", "family": "dipole layers between amorphous silica and largely crystalline hafnia", "design": {"dopant": "Pm", "codopant": "Lu", "share": 75}, "added_cations_1e14_per_cm2": {"Lu": 5.44, "Pm": 1.81}, "method": "Learned potentials made this structure. NEP89 quenched the two films, and PET-MAD relaxed them, and then, with every mass set to 25 u, melted the middle of the stack at 5000 K, held it at 3200 K for 4.5 ps, cooled it to 1400 K in 9 ps and then to 100 K, and relaxed it. r²SCAN in our DFT code at 500 eV (PAW, Γ point, dipole correction) then relaxed it for up to 12 steps, towards 0.12 eV/Å. Atoms tagged 0 stayed where the potentials put them, and those tagged 2 moved as one body. The undoped stacks' and crystalline oxides' values were calculated beforehand in our DFT code, with the same PAW files. A threshold shift is the vacuum step of a blank, which is the same stack with a layer of HfO₂, less this stack's. The learned potential is poor for open 4f shells, so it melted La in place of Pm, and only the DFT relaxation tells the two apart. There Pm is trivalent, with its 4f electrons held in the core, so their levels are left out of the gap.", "check_against_measurements": "This method missed its check: for six elements, differences between mean shifts were 0.32 V off, where 0.25 was allowed and predicting no change gives 0.44. That supports a large change's direction, and not its size. The other quantities are unchecked. No measured shift was compared for Lu. No measured shift was compared for Pm.", "limits": "There is no silicon channel, gate metal or fixed charge, and the layer was put at the interface by hand. The potentials have no explicit long-range electrostatics. PET-MAD's energies favour large dipoles more than r²SCAN's do, so it probably exaggerates differences between layers. The slab's free faces can set its gap. The melt's height is fixed by an assumed volume for each oxide, which the added thickness mostly repeats.", "note": "This is one small glass. Its step scatters from glass to glass by 0.6 to 1.2 V, depending on the layer, so only the mean of many is a prediction. A state's shares are as our DFT code divides it among the atoms, and another division would give other shares.", "caution": "Some of these results are doubtful; see the notes after them.", "zero_of_the_shifts": "The blank only adds HfO₂ to HfO₂, which should shift nothing, yet its vacuum step lies 0.26 ± 0.05 V from that of the stack with no layer, for an unknown cause. So the zero of these shifts is unsure by about that much, and those from the blank were mostly more negative than the measured ones.", "threshold_shift_of_all_cells_V": {"mean": -0.288, "standard_error": 0.068, "cells": 128, "mean_from_the_stack_with_no_layer": -0.024}, "r2SCAN": {"vacuum_step_hafnia_less_silica_eV": -1.357, "slab_gap_eV": 4.451, "highest_filled_state_shares": {"Si": 0.01, "O": 0.92, "Hf": 0.01, "Pm": 0.02, "Lu": 0.05}, "lowest_empty_state_shares": {"Si": 0.0, "O": 0.39, "Hf": 0.6, "Pm": 0.0, "Lu": 0.0}, "threshold_shift_V": -0.426, "largest_force_left_eV_per_angstrom": 0.103, "dopants": {"Lu": {"effective_coordination_number": 5.04, "oxygen_bond_angstrom": 2.214, "share_of_its_oxygens_on_Si": 0.52, "share_of_its_oxygens_on_Hf": 0.55}, "Pm": {"effective_coordination_number": 5.35, "oxygen_bond_angstrom": 2.394, "share_of_its_oxygens_on_Si": 0.67, "share_of_its_oxygens_on_Hf": 0.22}}, "Si_O_Si_bridges": 39, "oxygens_on_one_Si": 18, "O_O_bonds": 0}, "structure_from_the_learned_potentials": {"cell_angstrom": [10.5, 10.5, 29.0], "elements": "Si Si Si O O Si O Si O O O O O Si O Si O Si O O O Si O O Si O O O O O Si Si Si O Si Si O Si O O O O Si O Si O O O O O Si Si O O O Si Si O O O Si O O Si O O O O O O O O O O Hf O Hf Hf Hf O O Hf O O O O O O Hf Hf O Hf Hf O O Hf Hf O O Hf Hf Hf O O O Hf O Hf O Hf Hf O O O O O Hf O O Hf O O O O O O O O O O Hf O O O O O Hf O O Hf O O O Hf O Pm O Lu O Pm Lu Lu O O O O Lu O O O Lu Lu O O", "tags": "01111111100001010101110111110010001100111110011111000000000100001001011121112222112112211221212212122121211122121112112211112121121122212122222111111111111111111111", "positions_angstrom": [[6.223, 4.49, 6.507], [6.332, 4.29, 9.622], [8.632, 2.663, 10.564], [3.332, 2.666, 12.144], [8.436, 7.768, 14.882], [2.428, 5.884, 9.743], [10.082, 3.243, 10.107], [7.294, 7.017, 13.915], [2.861, 4.876, 10.924], [4.187, 0.811, 5.857], [7.568, 8.087, 5.959], [6.368, 3.982, 8.035], [7.666, 4.291, 5.759], [2.308, 8.653, 15.192], [9.73, 7.758, 7.44], [4.756, 2.245, 11.425], [4.166, 2.169, 8.051], [6.09, 8.968, 11.799], [9.373, 4.705, 7.694], [9.683, 8.374, 17.669], [1.862, 0.714, 13.699], [1.117, 10.038, 12.907], [4.89, 8.663, 6.312], [10.005, 10.074, 13.207], [3.502, 3.176, 16.262], [6.169, 5.836, 9.97], [7.288, 8.141, 12.629], [6.951, 10.001, 10.843], [3.679, 10.112, 8.15], [10.27, 10.38, 7.167], [7.413, 0.018, 9.361], [9.988, 9.17, 8.181], [6.169, 7.696, 6.768], [6.127, 0.39, 8.332], [5.323, 7.098, 9.472], [2.674, 4.165, 12.359], [9.416, 6.224, 5.41], [9.2, 7.764, 5.905], [8.727, 2.436, 12.135], [3.863, 6.427, 8.988], [1.562, 8.608, 13.67], [1.165, 5.1, 8.997], [1.04, 8.554, 10.382], [8.571, 9.499, 8.858], [10.389, 3.931, 8.706], [5.19, 8.082, 10.763], [8.161, 1.429, 9.664], [7.752, 3.965, 10.272], [2.031, 7.289, 10.434], [8.18, 5.388, 16.386], [9.216, 4.729, 6.064], [3.746, 9.859, 6.53], [6.428, 7.874, 8.391], [5.076, 3.48, 5.902], [2.205, 9.547, 5.99], [0.645, 10.102, 5.834], [0.906, 2.618, 6.165], [0.977, 9.071, 8.801], [0.717, 1.18, 5.362], [5.261, 3.405, 10.432], [3.995, 2.358, 6.431], [5.842, 6.102, 6.469], [2.51, 2.918, 6.039], [4.596, 0.791, 8.813], [4.447, 0.974, 10.41], [0.59, 2.769, 7.785], [10.373, 3.712, 5.488], [1.542, 9.807, 11.348], [10.183, 8.895, 5.139], [8.147, 5.847, 13.174], [5.673, 1.83, 12.675], [3.376, 4.985, 13.556], [9.705, 4.533, 22.039], [5.991, 5.931, 18.118], [7.882, 4.782, 18.255], [4.307, 2.003, 15.558], [0.956, 0.398, 22.332], [6.205, 8.306, 23.429], [2.701, 3.06, 23.431], [6.205, 9.78, 22.04], [1.088, 2.976, 19.725], [9.878, 1.768, 19.672], [6.204, 1.808, 21.846], [9.292, 3.362, 18.567], [3.682, 9.476, 15.318], [4.453, 1.763, 23.804], [0.954, 1.768, 23.804], [4.388, 3.052, 20.074], [6.097, 1.777, 19.71], [9.704, 3.062, 23.431], [2.706, 9.783, 22.045], [9.572, 7.401, 19.741], [6.201, 3.058, 23.431], [2.809, 8.376, 18.058], [0.954, 7.016, 23.805], [9.708, 8.311, 23.433], [4.397, 9.736, 18.416], [2.705, 1.81, 21.846], [9.604, 5.994, 18.356], [4.454, 0.396, 22.331], [4.452, 5.645, 22.324], [9.632, 6.697, 16.297], [6.208, 7.056, 21.842], [4.518, 5.887, 20.236], [7.95, 1.763, 23.802], [1.045, 9.606, 18.202], [1.121, 4.154, 12.935], [2.725, 1.836, 19.672], [7.955, 7.013, 23.798], [0.954, 5.65, 22.328], [6.175, 7.309, 19.664], [0.95, 4.21, 23.858], [7.989, 1.003, 20.102], [0.041, 6.204, 14.273], [2.814, 5.647, 18.432], [4.453, 4.204, 23.852], [1.796, 5.295, 14.805], [0.942, 5.927, 20.236], [9.71, 1.812, 21.848], [2.705, 8.309, 23.431], [2.657, 0.421, 18.147], [6.412, 3.391, 18.552], [0.998, 0.501, 20.169], [4.423, 0.526, 20.146], [7.953, 4.206, 23.854], [7.83, 5.878, 20.121], [9.707, 9.783, 22.044], [0.877, 8.366, 19.768], [2.005, 3.372, 15.604], [6.204, 4.53, 22.039], [2.69, 7.154, 19.737], [7.851, 8.486, 19.596], [4.456, 7.011, 23.798], [2.703, 7.06, 21.844], [9.715, 7.062, 21.845], [8.309, 0.239, 15.72], [7.953, 5.645, 22.327], [10.019, 0.575, 17.986], [2.701, 4.532, 22.042], [7.954, 0.395, 22.331], [4.456, 9.453, 23.856], [7.953, 9.455, 23.857], [0.957, 9.458, 23.861], [4.516, 4.504, 18.666], [5.336, 9.76, 12.951], [0.127, 1.293, 15.629], [5.908, 6.812, 14.618], [9.733, 7.802, 13.003], [4.485, 8.417, 19.952], [7.769, 0.8, 13.618], [9.477, 4.17, 13.287], [4.792, 6.845, 16.295], [0.739, 5.513, 16.549], [6.064, 0.492, 18.165], [1.13, 9.342, 16.113], [10.148, 8.039, 10.991], [4.03, 0.678, 13.978], [4.289, 4.63, 16.438], [2.713, 7.075, 15.446], [5.806, 8.431, 17.631], [7.899, 9.855, 17.607], [0.849, 4.68, 18.508], [9.276, 2.664, 14.67], [3.199, 2.968, 17.892]]}, "structure_after_r2SCAN": {"cell_angstrom": [10.5, 10.5, 29.0], "elements": "Si Si Si O O Si O Si O O O O O Si O Si O Si O O O Si O O Si O O O O O Si Si Si O Si Si O Si O O O O Si O Si O O O O O Si Si O O O Si Si O O O Si O O Si O O O O O O O O O O Hf O Hf Hf Hf O O Hf O O O O O O Hf Hf O Hf Hf O O Hf Hf O O Hf Hf Hf O O O Hf O Hf O Hf Hf O O O O O Hf O O Hf O O O O O O O O O O Hf O O O O O Hf O O Hf O O O Hf O Pm O Lu O Pm Lu Lu O O O O Lu O O O Lu Lu O O", "tags": "01111111100001010101110111110010001100111110011111000000000100001001011121112222112112211221212212122121211122121112112211112121121122212122222111111111111111111111", "positions_angstrom": [[6.223, 4.49, 6.507], [6.311, 4.293, 9.622], [8.601, 2.649, 10.456], [3.198, 2.536, 11.981], [8.21, 7.48, 14.743], [2.413, 5.871, 9.691], [10.074, 3.232, 10.098], [7.127, 6.77, 13.69], [2.851, 4.808, 10.819], [4.187, 0.811, 5.857], [7.568, 8.087, 5.959], [6.368, 3.982, 8.035], [7.666, 4.291, 5.759], [2.114, 8.4, 14.966], [9.73, 7.758, 7.44], [4.699, 2.214, 11.393], [4.166, 2.169, 8.051], [6.102, 8.928, 11.711], [9.373, 4.705, 7.694], [9.481, 7.99, 17.447], [1.64, 0.544, 13.674], [0.915, 9.916, 12.811], [4.89, 8.663, 6.312], [9.805, 9.952, 13.128], [3.203, 2.868, 16.031], [6.085, 5.831, 9.976], [7.223, 7.936, 12.434], [6.991, 10.029, 10.841], [3.679, 10.112, 8.15], [10.27, 10.38, 7.167], [7.418, 0.028, 9.326], [9.988, 9.17, 8.181], [6.169, 7.696, 6.768], [6.127, 0.39, 8.332], [5.282, 7.103, 9.43], [2.555, 4.035, 12.202], [9.416, 6.224, 5.41], [9.2, 7.764, 5.905], [8.603, 2.283, 11.997], [3.827, 6.447, 8.924], [1.33, 8.416, 13.462], [1.136, 5.113, 8.956], [1.009, 8.498, 10.344], [8.571, 9.499, 8.858], [10.389, 3.931, 8.706], [5.126, 8.144, 10.675], [8.154, 1.461, 9.495], [7.754, 3.987, 10.234], [2.017, 7.252, 10.436], [8.04, 4.97, 16.053], [9.216, 4.729, 6.064], [3.746, 9.859, 6.53], [6.428, 7.874, 8.391], [5.076, 3.48, 5.902], [2.205, 9.547, 5.99], [0.645, 10.102, 5.834], [0.906, 2.618, 6.165], [0.977, 9.071, 8.801], [0.717, 1.18, 5.362], [5.272, 3.361, 10.426], [3.995, 2.358, 6.431], [5.842, 6.102, 6.469], [2.51, 2.918, 6.039], [4.596, 0.791, 8.813], [4.457, 0.914, 10.406], [0.59, 2.769, 7.785], [10.373, 3.712, 5.488], [1.438, 9.788, 11.282], [10.183, 8.895, 5.139], [7.986, 5.616, 12.957], [5.556, 1.812, 12.68], [3.256, 4.78, 13.442], [9.498, 4.048, 21.73], [5.824, 5.499, 17.804], [7.698, 4.339, 17.915], [4.045, 1.689, 15.397], [0.749, -0.087, 22.024], [5.998, 7.821, 23.12], [2.494, 2.575, 23.123], [5.998, 9.295, 21.731], [0.864, 2.533, 19.486], [9.665, 1.348, 19.365], [5.997, 1.323, 21.538], [9.106, 2.922, 18.235], [3.467, 9.25, 15.066], [4.246, 1.278, 23.496], [0.747, 1.283, 23.496], [4.194, 2.594, 19.763], [5.9, 1.33, 19.4], [9.497, 2.577, 23.123], [2.499, 9.298, 21.737], [9.364, 6.948, 19.459], [5.994, 2.574, 23.122], [2.583, 7.992, 17.792], [0.748, 6.531, 23.496], [9.5, 7.826, 23.125], [4.191, 9.312, 18.126], [2.498, 1.325, 21.537], [9.392, 5.558, 18.065], [4.247, -0.089, 22.022], [4.245, 5.16, 22.016], [9.439, 6.359, 16.072], [6.0, 6.572, 21.534], [4.351, 5.422, 19.944], [7.743, 1.278, 23.494], [0.843, 9.218, 17.99], [0.986, 4.029, 12.725], [2.518, 1.418, 19.384], [7.748, 6.528, 23.489], [0.747, 5.165, 22.02], [5.984, 6.85, 19.38], [0.743, 3.725, 23.549], [7.784, 0.548, 19.783], [-0.144, 5.988, 14.094], [2.643, 5.257, 18.16], [4.246, 3.72, 23.544], [1.617, 5.066, 14.607], [0.735, 5.461, 19.934], [9.503, 1.328, 21.539], [2.498, 7.824, 23.123], [2.477, 0.027, 17.876], [6.227, 2.96, 18.278], [0.772, 0.034, 19.851], [4.225, 0.072, 19.849], [7.746, 3.721, 23.545], [7.626, 5.397, 19.819], [9.5, 9.298, 21.736], [0.672, 7.91, 19.505], [1.738, 3.121, 15.365], [5.996, 4.045, 21.731], [2.477, 6.737, 19.444], [7.634, 8.021, 19.322], [4.249, 6.526, 23.489], [2.496, 6.575, 21.536], [9.508, 6.577, 21.537], [8.107, -0.111, 15.465], [7.746, 5.16, 22.018], [9.833, 0.188, 17.676], [2.494, 4.048, 21.734], [7.747, -0.09, 22.023], [4.25, 8.968, 23.548], [7.746, 8.97, 23.548], [0.75, 8.974, 23.553], [4.34, 4.081, 18.392], [5.454, 9.716, 12.93], [-0.265, 0.782, 15.404], [5.7, 6.554, 14.298], [9.572, 7.644, 12.86], [4.291, 7.959, 19.644], [7.555, 0.762, 13.418], [9.314, 3.959, 13.236], [4.626, 6.44, 16.011], [0.622, 5.31, 16.348], [5.844, 0.071, 17.849], [0.909, 9.018, 15.891], [10.097, 7.971, 10.892], [3.841, 0.456, 13.793], [4.072, 4.268, 16.19], [2.559, 6.838, 15.182], [5.608, 8.011, 17.319], [7.648, 9.418, 17.276], [0.683, 4.231, 18.204], [9.008, 2.363, 14.51], [2.866, 2.651, 17.648]]}, "notes_on_the_results": {"known_limit": "Where our DFT code holds a lanthanide's 4f shell in the core, it uses pslibrary's PAW files with an added f projector. That projector was set by agreement with VASP, so a repeat in VASP isn't wholly independent. "}, "run_times": ["melt and quench of 2 cells with the learned potential PET-MAD, 64 runs (164 atoms): 2,552 to 5,030 s each on 4 vCPUs (AMD EPYC, Intel Xeon).", "r²SCAN relaxation in our DFT code, 128 runs (164 atoms): 147 to 1,136 s each on 16 vCPUs (AMD EPYC, Intel Xeon).", "HSE06 single point in our DFT code, 4 runs (164 atoms): 464 to 1,301 s each on 16 vCPUs (AMD EPYC, Intel Xeon)."]}